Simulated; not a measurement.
{"formula": "KLiRhF5", "space_group": "C2/c", "property": "band gap", "method": {"name": "HSE06, without phonons or spin–orbit coupling, but for the values that name the coupling", "program": "dft", "known_error": "In our tests on 13 compounds of Ru, Rh or Os without moments, to which it gave under 2.3 eV, HSE06's gap was always wider than the measured one, by 0.35 eV on average."}, "notes": ["If this gap lies between the filled and the empty d levels of Rh, excitations within that shell can absorb light far below it.", "Coordinates of k are in the reciprocal axes of the conventional cell."], "structure": {"cell": {"a": 6.834, "b": 9.589, "c": 7.373, "beta": 112.22}, "sites": [["K", "4e", 0, 0.3444, 0.25], ["Li", "4e", 0, 0.6923, 0.25], ["Rh", "4a", 0, 0, 0], ["F", "4e", 0, 0.0752, 0.25], ["F", "8f", 0.094, 0.1905, 0.6006], ["F", "8f", 0.205, 0.431, 0.923]], "relaxed_in": "r²SCAN", "starting_structure": "a calculated one from the Alexandria database"}, "values": {"band_gap_eV": 3.54, "gap_type": "indirect, but nearly direct", "valence_top_at": "zone-boundary point k = (0.5, 0.5, 0)", "conduction_bottom_at": "zone-boundary point k = (0, 1, 0)", "least_direct_gap_eV": 3.56, "least_direct_gap_at": "zone-boundary point k = (0, 1, 0)", "band_gap_with_spin_orbit_eV": 3.51}, "ground_state": {"method": "r²SCAN", "program": "dft", "energy_above_hull_meV_per_atom": 22, "band_gap_eV": 1.68, "magnetic_order": "none"}, "notes_on_the_results": {"notes": ["The gap with spin–orbit coupling is HSE06's, less the 0.03 eV that the coupling takes from the gap in r²SCAN on this structure."]}, "run_times": {"this_property": ["HSE06 single point with band energies (16 atoms, 45 k-points, bands at 6 k-points): 12 s on 16 vCPUs (AMD EPYC).", "r²SCAN+SOC single point with band energies (16 atoms, 45 k-points, with a search for the band edges over many further k-points): 10 s on 16 vCPUs (AMD EPYC).", "Together these used 5.9 vCPU-minutes.", "Of these, the runs added for a study of the band edges with spin–orbit coupling (methods run: r²SCAN+SOC) used 2.7 vCPU-minutes.", "A calculation may also rest on runs that weren't added for it."]}}